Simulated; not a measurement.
{"formula": "Ba2IrN2", "space_group": "I4/mmm", "property": "Bader charges", "method": {"name": "r²SCAN, with Bader's analysis of the density", "program": "our DFT code", "known_error": "In our tests on over 100 crystals, our DFT code's and VASP's mean charges of an element differed by 0.01 e in the median, and by about 0.3 e at most, in perchlorates, where our DFT code's match a calculation with all the electrons."}, "notes": ["A Bader charge is not an oxidation state: in a salt it's usually smaller, and in an alloy it also counts how the atoms share the space.", "Our own script averages the atoms' charges, and gives any maximum of the density on a bond between two like atoms of a non-metal or metalloid to those atoms.", "Electrons between the atoms, as in an electride, count as an atom's unless the density has a maximum there.", "The values leave out spin–orbit coupling."], "caution": "The crystal's structure or ground state is in some doubt; see the notes after the results.", "values": {"mean_charges_e": {"Ba": 1.36, "Ir": 0.06, "N": -1.39}, "mean_basin_volumes_Å3": {"Ba": 26.0, "Ir": 26.2, "N": 17.3}}, "structure": {"cell": {"a": 4.19, "c": 12.852}, "sites": [["Ba", "4e", 0, 0, 0.3592], ["Ir", "2a", 0, 0, 0], ["N", "4e", 0, 0, 0.1426]], "relaxed_in": "r²SCAN", "starting_structure": "a calculated one, made by putting other elements into a structure from the Materials Project or the Crystallography Open Database and relaxing it with the learned potential PET-OMat"}, "ground_state": {"method": "r²SCAN", "program": "our DFT code", "energy_above_hull_meV_per_atom": 33, "magnetic_order": "ferromagnetic"}, "notes_on_the_results": {"notes": ["The remaining notes are on the crystal's structure and ground state.", "DFT often gives a metal weak moments that the real one lacks, so this one's may not be real."]}, "run_times": {"this_property": ["Our DFT code, r²SCAN single point with Bader charges (5 atoms, 800 k-points, spin-polarised): 37 s on 4 vCPUs (AMD EPYC)."]}}